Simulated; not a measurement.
{"property": "migration barrier of a dopant or an impurity", "host": "CaF2", "host_structure": "fluorite-type", "guest": "Br", "defect": "interstitial Br", "charge": -1, "unpaired_electrons": 0, "choice_of_charge": "A rough first look in r²SCAN tried the charges +1 and −1. This one was taken as the lowest of those over part of the gap. It needn't be the stable one at a given Fermi level.", "definition": "The highest point of the lowest path that was found on which the guest can travel without end in at least one direction, counted from the defect's lowest form (a form is a relaxed local minimum), at a fixed charge and spin. As for diffusion in equilibrium, the path needn't pass through that form, though a guest that starts there has to get out of it first. The guest may take a host atom's site while that atom stays beside it (within 3.3 Å for the lowest form, unless the path has a lower one, and about 4.7 Å on the way, or 0.3 Å more in the larger cell). It leaves out the energy to form the defect, and any trapping at others.", "method": "Plane-wave PAW DFT in our DFT code, on the host's r²SCAN lattice, with the supercell fixed and all atoms free. Forms were relaxed from many starts and joined by climbing-image elastic bands, in r²SCAN at 420 eV, in 81 sites with one mean-value k-point. The search then went on from its low forms and hops in 324 sites with the Γ point. In all it took 59 relaxations and 79 bands in r²SCAN. r²SCAN's barrier is from single points on the deciding structures, at 520 eV with one mean-value k-point. HSE06's adds to each of those the change from r²SCAN to HSE06 in the 81-site cell, where both relaxed the forms and the bands. HSE06 had no search of its own. The barrier has no spin polarisation. Single points at 420 eV, with the searches' k-points, then tested the lowest form and the highest saddle against r²SCAN's triplet and, if that lay under 2.5 eV above, against a start with opposite spins. Warnings about magnetism can come from those. A charged cell has a uniform background, and no correction, which would nearly cancel in a barrier. There is no zero-point, thermal, spin–orbit or added dispersion term.", "known_errors": "Against measured barriers of interstitials, r²SCAN missed 13 in covalent semiconductors, mostly silicon, by 0.11 eV on average (at worst 0.75 too low); 5 of H, Li and He in TiO₂, SnO₂ and In₂O₃ by 0.42 eV on average (at worst 1.15 too low); and 10 loosely measured ones, most in nitrides, by 0.43 eV on average (at worst 1.15 too low). HSE06 did about as well. None was of a halogen or in HfO₂, ZrO₂ or Al₂O₃, and a measured barrier can include trapping or be along a harder direction. The search can miss a lower form or path. A second one, with other random starts and twice the effort, moved 3 of 97 barriers by over 0.1 eV. VASP, on the same structures, came within 0.02 eV of 18 r²SCAN barriers of closed-shell defects in hosts with a gap, on average, and 0.11 at worst.", "migration_barrier_eV": {"r2SCAN": 0.28, "HSE06": 0.29}, "r2SCAN_barrier_is_for_travel": "within the (1 1 1) plane", "directions": {"about": "These are r²SCAN's as relaxed, and those by extent count from form A. Directions and planes are in the conventional cell, and stand for their equivalents, which together may span more dimensions than one path does. All but the lowest had a lighter search, and so are upper bounds.", "r2SCAN_barriers_by_extent_of_travel_eV": {"within the (1 1 1) plane": 0.28, "in all three dimensions": 0.45}}, "path": {"about": "Structures and energies here are r²SCAN's as relaxed, before the final single points, and energies count from form A. A letter stands for all of a form's copies by symmetry, and a hop may be taken either way. Up to five of the lowest forms are listed, with those on the path. Other atoms than those named may lie well off their sites.", "forms": {"A": {"r2SCAN_energy_eV": 0.0, "is": "Br on a site of F, with a displaced F atom 2.9 Å from it. Nearest to the guest are 4 Ca at 2.59 to 2.69 Å, 4 F at 2.85 to 2.86 Å and 3 F at 3.07 Å."}, "B": {"r2SCAN_energy_eV": 0.0, "is": "Br 0.3 Å from a site of F, with a displaced F atom 2.9 Å from it. Nearest to the guest are 4 Ca at 2.59 to 2.71 Å and 7 F at 2.86 to 3.09 Å."}, "C": {"r2SCAN_energy_eV": 0.81, "is": "Br between the sites. Nearest to the guest are 8 F at 2.65 to 2.66 Å and 6 Ca at 2.77 Å."}}, "hops": [{"hop": 1, "between": ["A", "A"], "largest_moves": "Br by 2.5 Å, F by 2.2 Å and F by 2.2 Å", "r2SCAN_energies_along_it_eV": [0.0, 0.02, 0.1, 0.26, 0.28, 0.25, 0.14, 0.06, 0.02, 0.0], "is_the_highest": true}], "a_sequence_of_hops_that_repeats": [1], "at_the_highest_saddle": "Nearest to the guest are 2 Ca at 2.55 Å, 6 F at 2.88 to 3.04 Å and 2 Ca at 3.05 Å."}, "r2SCAN_as_relaxed_by_sites_in_the_supercell_eV": {"81": 0.2, "324": 0.28, "81, for the larger cell's form and saddle": 0.2}, "structures": {"about": "The cells are the host's r²SCAN ones. The atoms are those within 4.5 Å of the guest, in Å from it, as r²SCAN relaxed them. The saddle needn't lie beside the lowest form.", "space_group": "Fm-3m (225)", "conventional_cell_ang": [[5.439, 0.0, 0.0], [0.0, 5.439, 0.0], [0.0, 0.0, 5.439]], "supercell_ang": [[0.0, 0.0, 16.316], [16.316, 0.0, 0.0], [0.0, 16.316, 0.0]], "lowest_form": ["Br 0.00 0.00 0.00", "Ca 1.49 1.49 1.51", "Ca 1.07 -1.74 -1.73", "Ca -1.75 1.08 -1.73", "Ca -1.74 -1.73 1.09", "F 0.08 2.84 0.10", "F 2.84 0.09 0.10", "F 0.06 0.07 2.84", "F -1.66 -1.65 -1.64", "F -0.16 -0.16 -3.06", "F -0.16 -3.06 -0.15", "F -3.07 -0.16 -0.14", "F 2.54 -0.23 -2.78", "F -0.23 2.54 -2.78", "F 2.54 -2.79 -0.21", "F -2.80 2.55 -0.21", "F -0.23 -2.80 2.56", "F -2.80 -0.22 2.56", "F 2.70 2.71 -0.09", "F 2.70 -0.10 2.73", "F -0.10 2.70 2.72", "F -0.14 -3.07 -3.06", "F -3.08 -0.13 -3.06", "F -3.07 -3.07 -0.11", "Ca 3.93 1.22 -1.46", "Ca 1.21 3.94 -1.46", "Ca 3.93 -1.47 1.23", "Ca -1.48 3.94 1.23", "Ca 1.21 -1.47 3.95", "Ca -1.48 1.21 3.95"], "highest_saddle": ["Br 0.00 0.00 0.00", "Ca 2.11 1.42 0.22", "Ca -1.42 -2.11 -0.22", "F -2.46 -0.44 1.45", "F 0.44 2.46 -1.45", "F -0.79 -1.43 -2.45", "F 1.43 0.79 2.45", "F 0.42 2.72 1.29", "F -2.72 -0.42 -1.29", "Ca -0.90 1.09 2.70", "Ca -1.09 0.90 -2.70", "F 2.92 -0.20 -1.39", "F 0.20 -2.92 1.39", "F 0.28 -3.28 -1.29", "F 3.28 -0.28 1.29", "Ca 1.70 -1.52 2.71", "Ca 1.52 -1.70 -2.71", "F -2.34 2.37 1.36", "F -2.37 2.34 -1.36", "Ca -3.75 1.00 0.06", "Ca -1.00 3.75 -0.06", "F 0.21 -0.41 4.16", "F 0.41 -0.21 -4.16", "F -2.57 -3.20 1.36", "F 3.20 2.57 -1.36", "F 2.98 -2.99 1.36", "F 2.99 -2.98 -1.37"]}, "warnings_in_any_run_including_those_set_aside": {"cutoff_below_recommended": "The cutoff of 420 eV is below the recommended 500 eV.", "barrier_in_doubt": "The path is highest at an end point, so it has no barrier, to the accuracy of force_tolerance.", "neb_end_point": "The last end point has a residual force of 0.173 eV/Å, so the barrier from this end point is underestimated."}, "run_times": ["a first look at one charge, with several r²SCAN relaxations side by side, in our DFT code (82 atoms): 156 s on 16 vCPUs (AMD EPYC).", "a stretch of the search, which is many r²SCAN relaxations and elastic bands, in our DFT code, 5 runs (82 to 325 atoms): 688 to 6,374 s each on 16 vCPUs (AMD EPYC).", "r²SCAN single point, in our DFT code, 2 runs (82 atoms): 24 to 33 s each on 16 vCPUs (AMD EPYC).", "r²SCAN single point, at the higher cutoff and on the finer mesh, in our DFT code, 2 runs (325 atoms): 153 to 185 s each on 16 vCPUs (AMD EPYC).", "relaxations in r²SCAN and then in HSE06, in our DFT code (82 atoms): 71 s on 16 vCPUs (AMD EPYC).", "elastic bands in r²SCAN and then in HSE06, with their ends' relaxations, in our DFT code (82 atoms): 639 s on 16 vCPUs (AMD EPYC).", "HSE06 single point, in our DFT code (82 atoms): 51 s on 16 vCPUs (AMD EPYC).", "r²SCAN single points that test a closed shell against spin-polarised states, in our DFT code, 3 runs (82 to 325 atoms): 55 to 406 s each on 16 vCPUs (AMD EPYC)."]}